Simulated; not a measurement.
{"formula": "Cs2PuCl5", "space_group": "Pnma", "property": "relaxed structure and formation energy", "method": {"name": "r²SCAN+U (U = 1 eV on Pu)", "program": "dft", "known_error": "On 18 oxides and halides of Np and Pu in our tests, each left out of the fit of its elements' energies, it missed measured formation enthalpies by 0.04 eV per atom on average, but, partly against estimated enthalpies, it put some halides 0.05 to 0.27 too low."}, "notes": ["A learned potential took the relaxation's first steps, and DFT finished it. No distortion of lower symmetry was looked for, except any that an order of spins or orbitals brings, so the crystal may be unstable against one.", "The values with spin–orbit coupling rest on a further run, with no atom moved and the spins started along c. All the others leave it out.", "The hull is built from a list of measured and predicted phases of these elements, in the same method. Most of those were relaxed by a learned potential and then loosely by DFT, which in a few left the potential's cell as it was.", "The energies of the metals with a U, and of O₂, F₂ and Cl₂, each have a shift that is fitted to measured formation enthalpies.", "The density takes Pu's mass number as 244.", "A label such as Cs1 counts that element's sites, in the structure's order.", "The formation energy is relative to bcc Cs, Pu's fitted energy and Cl₂'s fitted energy.", "Our list of phases has no other structure of this formula, so none was compared.", "The moments on plutonium are the spins alone, without the orbital moment, which opposes the spin and is usually as large or larger. The real moments on plutonium, and their order, may be quite different, or they may vanish. With five 5f electrons plutonium's real moment is about 1 μB at most, and with six it is zero, so a larger spin here doesn't mean a larger real moment.", "Plutonium has no stable isotope, so this crystal is radioactive.", "The formation energy isn't corrected for spin–orbit coupling.", "In our tests on NpO₂ and PuO₂, the gap in r²SCAN+U was 0.9 to 1.4 eV too narrow (against the measured gaps in McCleskey et al., J. Appl. Phys. 113, 013515, 2013).", "With spin–orbit coupling a gap in r²SCAN+U is usually too narrow, so it needn't be nearer the real one than the gap without.", "r²SCAN+U can choose the wrong magnetic order, or give one to a crystal that really has none."], "caution": "Some of these results are doubtful; see the notes after them.", "structure": {"cell": {"a": 9.703, "b": 7.648, "c": 15.441}, "sites": [["Cs", "4c", 0.0281, 0.25, 0.2103], ["Cs", "4c", 0.3312, 0.25, 0.9166], ["Pu", "4c", 0.3145, 0.25, 0.5661], ["Cl", "4a", 0, 0, 0], ["Cl", "4c", 0.2094, 0.25, 0.4029], ["Cl", "4c", 0.4767, 0.25, 0.7064], ["Cl", "8d", 0.1542, 0.5121, 0.6184]], "relaxed_in": "r²SCAN+U (U = 1 eV on Pu)", "before_relaxation": {"source": "a calculated one from the Alexandria database", "space_group": "Pnma", "cell": {"a": 9.94, "b": 7.683, "c": 15.628}, "sites": [["Cs", "4c", 0.0249, 0.25, 0.2138], ["Cs", "4c", 0.3406, 0.25, 0.9174], ["Pu", "4c", 0.3215, 0.25, 0.5627], ["Cl", "4a", 0, 0, 0], ["Cl", "4c", 0.2163, 0.25, 0.4017], ["Cl", "4c", 0.4704, 0.25, 0.7049], ["Cl", "8d", 0.161, 0.506, 0.6149]]}}, "values": {"formation_energy_eV_per_atom": -2.409, "energy_above_hull_meV_per_atom": 1, "band_gap_eV": 2.02, "gap_is_direct": true, "least_direct_gap_eV": 2.02, "density_g_per_cm3": 3.98, "volume_Å3_per_atom": 35.81, "magnetic_order": "ferromagnetic", "kind_of_order_is_decided_in_this_method": false, "net_moment_μB_per_formula_unit": 5.0, "band_gap_with_spin_orbit_eV": 1.78, "dimensions_of_bonding": 3, "is_polar": false, "nearest_neighbours_Å": {"Pu–Cl": 2.66, "Cs–Cl": 3.46}, "neighbours": {"Cs1": "10 Cl at 3.46 to 3.85 Å", "Cs2": "10 Cl at 3.54 to 3.95 Å [1 more Cl at 4.61 Å]", "Pu": "6 Cl at 2.66 to 2.82 Å [PuCl₆ octahedron, angles 84 to 98°]", "Cl1": "2 Pu at 2.82 Å (180° apart) and 4 Cs (2 at 3.78 and 2 at 3.95 Å)", "Cl2, Cl3 and Cl4": "1 Pu at 2.66 to 2.72 Å and 4 Cs at 3.46 to 3.93 Å"}, "lowest_mixture_of_other_formulas": [{"formula": "Cs3PuCl6", "space_group": "C2/c", "share_of_atoms": 0.833, "formation_energy_eV_per_atom": -2.399, "structure_is_by_analogy": true}, {"formula": "PuCl3", "space_group": "P6_3/m", "share_of_atoms": 0.167, "formation_energy_eV_per_atom": -2.461, "structure_is_from": "the Materials Project"}], "energy_above_that_mixture_meV_per_atom": 1}, "notes_on_the_results": {"notes": ["Through its 6 Cl, Pu shares corners with 2 Pu (Pu–Cl–Pu 180°). That count leaves out Cs.", "The relaxed crystal is itself among the listed phases, one from Alexandria.", "The magnetic order is undecided, since the lowest states are too close to rank with confidence.", "An order of the f orbitals shifts atoms by up to 0.04 Å, which is averaged out in the structure that is given. Before that averaging, Pu has 6 Cl at 2.66 to 2.84 Å.", "Occupations of the f shells' natural orbitals, out of 1 for each spin, with U = 1 eV on Pu: Pu, majority 1.00, 0.99 × 4, 0.07 × 2 and minority 0.04 × 2, 0.03, 0.02 × 3, 0.00. These 5f orbitals are found without spin–orbit coupling, which would mix them, so the real states are combinations of them.", "The electrons with a U may settle in several states, and this is the lowest that a search found in this cell. The orbitals with a U have less symmetry than the starting structure, and the atoms were free to follow.", "The band gap is direct, at a point near k = (0, 0.33, 0). Both edges of the gap belong to the majority spin. The valence bands are as high at Γ, to within 0.01 eV. Here k is in the reciprocal axes of the conventional cell.", "Its band edges weren't searched for again with spin–orbit coupling, so its gap with that may be too wide."]}, "run_times": {"relaxation_and_ground_state": ["The learned potential PET-OMat, first guess at the structure, which DFT may not use (32 atoms): 7 s on 4 vCPUs (AMD EPYC).", "r²SCAN+U single point, 16 runs (spin-polarised): from 47 s (32 atoms, 12 k-points, light settings) to 5.2 min (64 atoms, 6 k-points, light settings) on 16 vCPUs, summing to 31 min.", "r²SCAN+U single point (128 atoms, 4 k-points, spin-polarised, light settings): 7.9 min on 32 vCPUs (Intel Xeon).", "r²SCAN+U single point, 2 runs (32 atoms, 4 k-points, spin-polarised, light settings): 2.4 to 2.8 min each on 4 vCPUs (Intel Xeon).", "r²SCAN+U search for the lowest filling of the orbitals (32 atoms, 4 k-points, spin-polarised, light settings): 4.2 min on 16 vCPUs (Intel Xeon).", "r²SCAN+U search for the lowest filling of the orbitals, 2 runs (32 atoms, 4 k-points, spin-polarised, light settings): 5.3 to 21 min each on 4 vCPUs (Intel Xeon).", "r²SCAN+U relaxation, 5 runs (32 atoms, spin-polarised): from 5.2 min (36 k-points, 2 steps) to 45 min (12 k-points, 12 steps) on 16 vCPUs, summing to 1.7 h.", "r²SCAN+U single point with band energies, 3 runs (32 atoms, spin-polarised): from 77 s (8 k-points, bands at 15 k-points) to 9.7 min (36 k-points, bands at 29 k-points) on 16 vCPUs, summing to 14 min.", "r²SCAN+U+SOC single point with band energies (32 atoms, 8 k-points, bands at 15 k-points): 13 min on 32 vCPUs (Intel Xeon).", "Together these used 53 vCPU-hours."]}}